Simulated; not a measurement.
{"formula": "YbCl2", "space_group": "Pbca", "property": "relaxed structure and ground state", "method": {"name": "r²SCANh", "program": "our DFT code", "in_general": "The crystal is relaxed with density functional theory in our DFT code, a plane-wave PAW code, using r²SCANh, a hybrid of r²SCAN with a tenth of exact exchange, with spin. DFT starts from a learned potential's guess (PET-MAD or PET-OMat) where that lies near the starting structure, and from the starting structure too where the guess goes far. A few collinear magnetic orders are tried wherever a moment survives, and the relaxation keeps the starting symmetry unless such an order lowers it. All this is at 0 K, for perfectly ordered crystals, without zero-point energy, spin–orbit coupling, a Hubbard U or long-range dispersion forces. Here r²SCAN relaxes each crystal first and searches its magnetic orders. r²SCANh then relaxes it again on a coarser k-mesh, and its energy is corrected to the usual mesh by the change that r²SCAN shows between the two. That leaves an error of about 2 meV per atom in an insulator, and up to 20 in a metal. Where both functionals give a crystal no moments and a gap of over 0.15 eV, and r²SCAN shows that the coarser mesh displaces its structure, that is corrected in the same way.", "caveats": ["With divalent ytterbium a hybrid's gap can depend on the code. In HSE06, on the same structures of YbS, YbSe and YbTe, VASP's gap was narrower than that of our DFT code by 12 to 17%, which is about 0.1 eV. In those DFT code is probably nearer to HSE06's own result, since its all-electron and PAW gaps differed by 1% in YbSe, though no independent code has confirmed that. YbB₆ went the other way, with a small gap in VASP and none in our DFT code."]}, "notes": ["Yb's 4f electrons are in the valence. Functionals often place such levels poorly, and we haven't tested r²SCANh on them."], "structure": {"cell": {"a": 6.672, "b": 13.069, "c": 6.919}, "sites": [["Yb", "8c", 0.2306, 0.1118, 0.0456], ["Cl", "8c", 0.0023, 0.0298, 0.7361], ["Cl", "8c", 0.1474, 0.7058, 0.3855]], "relaxed_in": "r²SCANh", "starting_structure": "a calculated one from the Materials Project", "before_relaxation": {"space_group": "Pbca", "cell": {"a": 6.635, "b": 13.047, "c": 6.851}, "sites": [["Yb", "8c", 0.2323, 0.1123, 0.0446], ["Cl", "8c", 0.0001, 0.0276, 0.7378], ["Cl", "8c", 0.1372, 0.7086, 0.379]]}}, "values": {"volume_Å3_per_atom": 25.14, "density_g_per_cm3": 5.37, "formation_energy_eV_per_atom": -2.692, "band_gap_eV": 2.51, "least_direct_gap_eV": 2.51, "magnetic_order": "none"}, "notes_on_the_results": {"notes": ["Relaxed YbCl₂: space group Pbca, 24 atoms in the primitive cell, 25.14 Å³ per atom, 5.37 g/cm³", "Neighbours: Yb has 7 Cl at 2.75 to 2.89 Å. Cl1 has 4 Yb at 2.84 to 2.89 Å. Cl2 has 3 Yb (1 at 2.75, 1 at 2.78 and 1 at 2.85 Å).", "DFT ends in this structure both from the starting structure and from a learned potential's guess. Those two relaxations were in r²SCAN, from whose result r²SCANh went on.", "Formation energy: −2.692 eV per atom, from fcc Yb (space group Fm-3m) and Cl₂ molecules.", "Magnetism: no moments.", "r²SCAN had relaxed the crystal to 24.83 Å³ per atom.", "Band gap (r²SCANh): 2.51 eV, direct, at Γ. The valence bands are as high at the zone-boundary point k = (0.5, 0, 0), to within 0.01 eV. On this structure r²SCAN's gap is 1.29 eV, and direct. Here k is in the reciprocal axes of the conventional cell."]}, "run_times": {"this_calculation": ["Our DFT code, r²SCAN single point, 3 runs (24 atoms): from 8 s (8 k-points) to 1.7 min (18 k-points, spin-polarised) on 4 vCPUs (AMD EPYC), summing to 3.5 min.", "Our DFT code, r²SCAN single point, 2 runs (24 atoms, 64 k-points): 12 to 17 s each on 16 vCPUs (AMD EPYC).", "Our DFT code, r²SCAN relaxation, 2 runs (24 atoms, 18 k-points): 18 s (4 steps) and 36 s (7 steps) on 16 vCPUs (AMD EPYC).", "Our DFT code, r²SCANh relaxation (24 atoms, 8 k-points, 4 steps): 3.6 min on 16 vCPUs (AMD EPYC).", "Our DFT code, r²SCAN single point with band energies, 2 runs (24 atoms, 18 k-points): 21 s (bands at 48 k-points) and 32 s (bands at 22 k-points) on 16 vCPUs.", "Our DFT code, r²SCANh single point with band energies (24 atoms, 24 k-points, bands at 1 k-point): 1.9 min on 32 vCPUs (AMD EPYC).", "Together these used 2.8 vCPU-hours."]}}